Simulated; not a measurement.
{"formula": "In2SbAs", "space_group": "R3m", "property": "optical response and colour of a metal", "method": {"name": "r²SCAN+rVV10", "program": "dft", "known_error": "In our tests on 21 metals, its reflectance near 633 nm missed the measured one by 4 percentage points in the median, but by 19 to 28 in copper, TiN and AuAl₂, and in an earlier test by 38 in VN."}, "notes": ["The spectrum is that of independent particles, without local fields or spin–orbit coupling. The free electrons' damping isn't calculated, but taken as 0.1 eV. The transitions between bands are smeared by 0.1 eV, and their lifetimes, which would smooth peaks and dips, are left out.", "A reflectance is a flat surface's at normal incidence, and the colour is that of its mirror reflection in daylight. They and ε are means over polarisations. The film is free-standing and has that mean ε, and the sunlight is AM1.5G. The sphere is far smaller than the wavelength, and a value for a range is a mean over photon energy. The dip is the lowest clear local minimum from 390 to 750 nm, and its place is only rough."], "caution": "Some of these results are doubtful; see the notes after them.", "structure": {"cell": {"a": 4.457, "c": 21.871}, "sites": [["In", "3a", 0, 0, 0], ["In", "3a", 0, 0, 0.4904], ["Sb", "3a", 0, 0, 0.6194], ["As", "3a", 0, 0, 0.1205]], "relaxed_in": "r²SCAN+rVV10", "starting_structure": "a calculated one from the Materials Project"}, "values": {"unscreened_plasma_energy_of_free_electrons_eV": null, "polarisation_of_plasmon_and_onset": "none, as they are those of the mean ε", "lowest_plasmon_eV": null, "interband_onset_eV": null, "reflectance_percent": {"450 nm": 38, "550 nm": 39, "633 nm": 42, "650 nm": 43}, "permittivity_at_633_nm": {"ε1": 15, "ε2": 13}, "dip_in_reflectance": {"wavelength_nm": 490, "reflectance_percent": 36}, "interband_ε2": {"0.5 eV": 2.5, "0.75 eV": 2.5, "1 eV": 2.4, "1.25 eV": 2.7, "1.5 eV": 4.1, "2 eV": 13, "3 eV": 11, "5 eV": 8.2}, "colour_CIELAB": {"L*": 69, "a*": 3, "b*": 2, "C*": 4}, "sunlight_absorbed_by_an_opaque_piece_percent": 62, "daylight_through_a_10_nm_film_percent": 35, "width_of_hyperbolic_range_eV": 0.0, "absorption_of_a_small_sphere_in_water_um2_per_um3": {"400 to 700 nm": 8.4, "700 to 1350 nm": 1.4}, "mean_interband_ε2_from_800_to_2500_nm": 2.8}, "ground_state": {"method": "r²SCAN+rVV10", "program": "dft", "energy_above_hull_meV_per_atom": 27, "magnetic_order": "none"}, "notes_on_the_results": {"notes": ["In this method it is a semimetal, whose few free carriers depend on how the Fermi level is smeared. Their plasma energy comes out about 0.3 eV (0.4 across c and 0.3 along c), which is too rough to count as a value, and the plasmon gets none either.", "Up to 8 eV, the mean ε₂ of the transitions between bands has local peaks of 13 at 2.0 eV and 23 at 4.0 eV. It is already over 1 at 0.3 eV, the lowest energy that is looked at, so no onset is given.", "At 633 nm, depending on the polarisation, it reflects 41% across c and 44% along c, a contrast of 2 points by the unrounded values.", "The absorption of a small sphere of it in water has no strong, clear peak between 0.5 and 5 eV, but rises to 65 μm² per μm³ by 5 eV. The sphere's plasmon needs ε₁ near −3.5 and a small ε₂.", "The remaining notes are on the crystal's structure and ground state.", "Another structure of this formula, one from Alexandria in space group I-42d, lies 18 meV per atom below the crystal.", "The ground state's bands, in r²SCAN+rVV10, touch or overlap only slightly, and that functional can close a real gap."]}, "run_times": {"this_property": ["r²SCAN+rVV10 single point with independent-particle optics (4 atoms, 500 k-points, 35 empty bands): 9.9 min on 4 vCPUs (AMD EPYC)."]}}